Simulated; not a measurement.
{"material": "amorphous Al oxynitride with 40% N", "nominal_atomic_percent": {"Al": 44.44, "N": 22.22, "O": 33.33}, "how_its_cells_were_made": "The learned potential PET-MAD-S 1.6 cooled 6 melts of about 99 atoms (starting temperature 3400 to 4000 K) at 75 to 89 K/ps, with its pressure corrected to DFT's, to 45% of their starting temperature, and then to 300 K in a few ps. VASP, in r²SCAN+rVV10 without spin, then relaxed each glass's atoms and volume at 0 K. Springs kept the hot anions from pairing. So fast a quench leaves more disorder than a real glass has, and the composition may really crystallise or unmix.", "cell": "Number 4 of 6. One cell's values scatter about the glass's.", "atoms_in_the_cell": {"Al": 44, "N": 22, "O": 33}, "structure": {"method": "A learned potential's quench, last relaxed in r²SCAN+rVV10 by our DFT code.", "cubic_cell_side_angstrom": 10.317, "positions_angstrom": {"Al": [[4.5, 6.66, 2.9], [3.59, 5.08, 10.29], [8.0, 7.59, 9.18], [4.25, 1.92, 4.52], [9.14, 0.32, 0.55], [7.19, 2.23, 1.85], [1.66, 0.73, 9.93], [4.22, 1.09, 1.87], [6.53, 9.71, 5.2], [1.64, 1.22, 3.51], [4.1, 1.82, 9.17], [0.86, 3.6, 4.36], [2.39, 8.44, 7.23], [8.14, 5.18, 1.44], [8.51, 10.12, 7.71], [2.94, 3.09, 6.43], [6.49, 0.1, 10.08], [3.5, 9.53, 4.39], [0.64, 8.63, 9.31], [7.58, 7.6, 6.41], [1.96, 6.76, 4.36], [0.08, 2.89, 1.24], [0.61, 5.62, 0.21], [0.04, 8.48, 1.84], [7.86, 2.31, 8.4], [5.62, 4.58, 5.53], [4.55, 6.45, 8.2], [9.69, 9.13, 4.68], [1.86, 0.71, 6.94], [5.95, 4.28, 9.87], [6.15, 7.24, 0.48], [9.07, 1.09, 3.46], [1.61, 5.83, 7.63], [8.35, 3.95, 4.39], [9.55, 1.6, 6.13], [9.58, 6.42, 4.18], [5.58, 9.22, 8.05], [2.71, 4.02, 2.41], [5.55, 4.03, 2.66], [4.65, 7.27, 5.68], [7.02, 9.39, 2.41], [0.51, 3.37, 8.29], [6.79, 6.67, 3.69], [7.88, 4.76, 7.51]], "N": [[4.97, 0.24, 4.75], [1.76, 9.93, 8.49], [8.1, 0.82, 9.44], [6.01, 7.7, 2.25], [8.23, 5.64, 3.23], [4.25, 8.12, 7.39], [6.77, 3.92, 1.14], [7.07, 9.3, 6.98], [7.75, 6.48, 7.8], [2.28, 2.01, 5.09], [8.97, 1.73, 1.71], [0.45, 7.68, 3.49], [3.56, 7.67, 4.11], [5.24, 5.97, 9.84], [6.1, 0.62, 1.51], [1.27, 2.8, 2.61], [4.2, 2.73, 2.77], [5.46, 5.38, 3.91], [6.43, 8.63, 9.65], [9.53, 2.48, 4.58], [6.32, 7.74, 5.08], [7.96, 9.96, 3.97]], "O": [[8.01, 1.44, 6.92], [2.98, 0.16, 2.9], [1.66, 4.14, 6.96], [2.13, 5.0, 3.85], [6.99, 2.98, 3.5], [0.51, 5.09, 8.89], [3.09, 1.91, 7.75], [7.88, 6.56, 0.35], [10.04, 4.9, 4.9], [1.25, 7.47, 8.21], [4.59, 3.19, 5.75], [9.79, 10.1, 6.22], [6.69, 3.65, 8.43], [9.25, 8.83, 8.85], [4.89, 5.72, 6.61], [3.05, 5.65, 8.68], [5.32, 0.61, 8.81], [9.08, 3.56, 8.03], [0.54, 9.96, 0.58], [9.73, 4.55, 1.01], [4.37, 3.42, 9.86], [2.06, 6.78, 6.12], [0.74, 2.32, 9.93], [0.26, 0.07, 3.55], [2.03, 4.76, 0.8], [0.51, 1.85, 7.3], [2.34, 9.64, 5.84], [3.28, 1.08, 0.29], [9.05, 7.59, 5.4], [7.36, 4.38, 5.85], [8.65, 9.15, 1.48], [0.5, 7.39, 0.47], [4.09, 5.28, 1.81]]}}, "density": {"method": "The volume that VASP's r²SCAN+rVV10 gave after the learned potential's quench.", "known_error": "It was 4% from the measured density (root mean square) in 45 oxide glasses and dense films.", "g_per_cm3": 3.06}, "thermal_conductivity": {"method": "Calculated by the harmonic theory of Allen and Feldman, in r²SCAN+rVV10 without spin, by our plane-wave PAW DFT code. That relaxed the cell's atoms again at its volume, to 0.003 eV/Å, and found its force constants by perturbation theory, at 500 eV and Γ. They were interpolated to 4×4×4 wavevectors, with the long-ranged forces of the Born charges. A mode's diffusivity sums its couplings to the others by the heat flux, and we gave that sum's delta function a Gaussian's standard deviation of 1.6 meV, which is four spacings of the lower half of the modes. The modes have Bose–Einstein statistics, and the structure is frozen at every temperature. Anharmonicity, the long free paths of sound waves, any electrons' heat and a film's interfaces are left out.", "known_error": "It usually reads low, and it failed its check on films. For about 55 bulk oxide glasses at room temperature, it gave a median 0.8 of the measured value, and 0.65 to 1.1 for eight in ten. About a quarter of those were measured as diffusivities, which we multiplied by our own heat capacities. For 19 oxide and nitride films the median was 0.8 too, but that range was 0.5 to 1.6, and it predicted the changes between one laboratory's films no better than assuming none. In–Zn and In–Ga–Zn oxides read 0.45 to 0.75, and no oxide of Hf or Zr could be checked. Other temperatures are nearly unchecked, and the cold values can be much lower still, as Si₃N₄'s was at 100 K.", "cautions": ["Some of these results are doubtful; see the notes after them."], "at_300_k_w_per_m_k": 1.6, "along_x_y_and_z_at_300_k_w_per_m_k": [1.42, 1.83, 1.53], "by_temperature_w_per_m_k": {"100 K": 0.584, "150 K": 0.951, "200 K": 1.23, "250 K": 1.44, "300 K": 1.6, "400 K": 1.79, "500 K": 1.9, "600 K": 1.97}, "notes_on_the_results": {"cautions": ["In this cell, halving or doubling the Gaussian changes the value at 100 K by 18%."]}}, "dielectric_response": {"method": "Perturbation theory in r²SCAN+rVV10 by our DFT code, on a shifted 2×2×2 mesh, with the ions' part from the harmonic modes at Γ. One soft mode can dominate that part in a cell.", "known_error": "These weren't themselves checked against measurements. In 356 oxide cells both constants were a median 2% above those of a method in VASP, whose static constant erred by about 25% against measured oxides. That one was 1.6 to 1.8 times too high for five of nine films with much La or Zr, and only 0.4 to 0.6 of the four highest measured constants, those of Nb₂O₅, SrTa₂O₆, LaLuO₃ and a bismuth borate.", "electronic_dielectric_constant": 3.37, "static_dielectric_constant": 8.73, "mean_born_charges_e": {"Al": 2.65, "N": -2.3, "O": -2.0}}, "run_times": ["r²SCAN+rVV10 relaxation, perturbation theory with a field and Allen–Feldman sums in our DFT code (99 atoms): 345 s on 16 vCPUs (AMD EPYC)."]}